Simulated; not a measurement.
{"formula": "Ti2VNi", "space_group": "P4/mmm", "property": "magnetic ground state among collinear orders", "method": {"name": "r²SCAN", "program": "dft", "known_error": "On metals of V to Ni other than oxides and halides in our tests, it told rightly whether a magnet has a net moment or is an antiferromagnet in 82 of 96, made strong magnets' net moments 14% too large on average, and gave moments to 13 of 22 that have no magnetic order. Its competing phases and elements may have used any of our builds. Put on one zero, their energies agreed within 0.13 meV per atom in nine of ten, but about one magnetic run in fifty ended in another state."}, "notes": ["The moments are spins alone, and a site's is that within a sphere whose radius is about 0.4 of its atom's shortest bond.", "Plain r²SCAN's moments in the antiferromagnetic metals that we tested were about right where the measured ones are large, but 1 to 2 μB too high where those are about 2 μB or less. Plain r²SCAN also gives moments, small or large, to many metals that have no magnetic order."], "caution": "Some of these results are doubtful; see the notes after them.", "values": {"magnetic_order": "antiferromagnetic", "kind_of_order_is_decided_in_this_method": true, "net_moment_μB_per_formula_unit": 0.0, "site_moments_μB": {"V": [1.54, -1.54], "Ni": [0.14, -0.14]}, "list_of_orders": [{"order": "the ground state's order (spins opposed in all of the V–V pairs at 3.05 Å and none at 6.14 Å)", "energy_meV_per_magnetic_atom": -43}, {"order": "spins opposed in 3/4 of the V–V pairs at 3.05 Å and half at 6.14 Å", "energy_meV_per_magnetic_atom": -41}, {"order": "spins opposed in half of the V–V pairs at 3.05 Å and none at 6.14 Å", "energy_meV_per_magnetic_atom": -38}, {"order": "spins opposed in all of the V–V pairs at 3.05 Å and half at 6.14 Å", "energy_meV_per_magnetic_atom": -37}, {"order": "parallel spins", "energy_meV_per_magnetic_atom": 0}]}, "structure": {"cell": {"a": 3.058, "c": 6.151}, "sites": [["Ti", "2g", 0, 0, 0.2599], ["V", "1c", 0.5, 0.5, 0], ["Ni", "1d", 0.5, 0.5, 0.5]], "relaxed_in": "r²SCAN", "starting_structure": "a calculated one from the Alexandria database"}, "ground_state": {"method": "r²SCAN", "program": "dft", "energy_above_hull_meV_per_atom": 13}, "notes_on_the_results": {"notes": ["By their coarse meshes of k-points, the list's energies can be several meV off.", "Spins are opposed in all of the V–V pairs at 3.06 Å and in none at 4.32 Å. The spins form alternating (110) layers, 2.2 Å apart.", "This is the lowest state found from 11 collinear starts. The list's distances and energies, per V, are from rougher runs with fewer k-points, on the structure relaxed from parallel spins. With the two compared states relaxed and with the full k-points, this state lies 54 meV per V below parallel spins. The list leaves out further states, from −35 up.", "By our own fit to the orders' energies, the couplings compete. So a non-collinear order, which this search leaves out, may be lower."]}}